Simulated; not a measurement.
{"formula": "ZrTiBi", "space_group": "P4/nmm", "property": "magnetic ordering temperature, exchange couplings and magnons", "method": {"name": "r²SCAN linear response, with a classical Monte Carlo", "program": "The DFT code and UppASD 6.0.2"}, "notes": ["The spins are turned slightly, with all the electrons free to relax, and the energy is mapped on E = −Σ J e·e over pairs of unit vectors, so a positive J favours parallel spins.", "The response is on a k-mesh of 864 points, with 72 empty bands and a smearing of 0.1 eV.", "The model leaves out anisotropy, which can hold a collinear order against a small gain.", "The Curie–Weiss temperature is much rougher than an ordering temperature, and can have the wrong sign where couplings compete.", "A coupling's neighbours are the number of such pairs that an atom of its first site has, on average.", "The values leave out spin–orbit coupling."], "caution": "Some of these results are doubtful; see the notes after them.", "structure": {"origin_choice": 2, "cell": {"a": 4.006, "c": 8.135}, "sites": [["Zr", "2c", 0.25, 0.25, 0.3721], ["Ti", "2a", 0.75, 0.25, 0], ["Bi", "2c", 0.25, 0.25, 0.7448]], "relaxed_in": "r²SCAN", "starting_structure": "a calculated one from the Alexandria database"}, "values": {"neel_temperature_K": null, "mean_field_temperature_K": null, "curie_weiss_temperature_K": -63, "model_keeps_the_order": false, "magnon_bandwidth_meV": null, "mean_spins_with_what_they_induce_μB": {"Ti": 0.36}, "chief_couplings": [{"pair": "Ti–Ti", "distance_Å": 2.83, "neighbours": 4, "spins": "opposed", "J_meV": -3.25}, {"pair": "Ti–Ti", "distance_Å": 4.01, "neighbours": 4, "spins": "parallel", "J_meV": -0.35}, {"pair": "Ti–Ti", "distance_Å": 5.67, "neighbours": 4, "spins": "parallel", "J_meV": -1.03}, {"pair": "Ti–Ti", "distance_Å": 6.33, "neighbours": 8, "spins": "opposed", "J_meV": -1.02}, {"pair": "Ti–Ti", "distance_Å": 8.5, "neighbours": 4, "spins": "opposed", "J_meV": 2.93}, {"pair": "Ti–Ti", "distance_Å": 8.96, "neighbours": 8, "spins": "parallel", "J_meV": 0.44}, {"pair": "Ti–Ti", "distance_Å": 11.33, "neighbours": 4, "spins": "parallel", "J_meV": -1.01}, {"pair": "Ti–Ti", "distance_Å": 11.76, "neighbours": 8, "spins": "opposed", "J_meV": 0.07}]}, "ground_state": {"method": "r²SCAN", "program": "dft", "energy_above_hull_meV_per_atom": 10, "magnetic_order": "antiferromagnetic"}, "notes_on_the_results": {"notes": ["In this calculation it is a metal.", "All of one atom's couplings add up to: Ti +6.13 meV. In such a sum each counts as positive where it favours this order. The model fades them out between 7 and 14 Å, and each sum is of the faded ones, though the chief couplings are given whole. Couplings that aren't listed change these sums markedly. In the model, parallel spins lie 11 meV per spin above this order, with the structure held.", "Cooled in UppASD, the model ends in a spiral or canted state, 5.2 meV per spin below this order. That gain is 62.8% of the cooled state's energy. In that state the Ti–Ti pairs at 6.33 Å that are opposed in this order have a mean cosine of +0.14, and the Ti–Ti pairs at 8.50 Å that are opposed in this order have a mean cosine of +0.90.", "In a classical Monte Carlo (UppASD) the cooled state orders at 34 K, against 63 K in mean field. Since that state isn't the collinear order that was calculated, neither of its temperatures is given as a value. Couplings from small turns may not hold so far from the calculated order, so they suggest only that turning some spins would lower it. In one direction its order has next to no stiffness, since its layers or chains are hardly coupled or since couplings cancel, and a lone layer or chain of such spins never quite orders. So the Monte Carlo's figure is only an estimate: the temperature at which the order spreads across the finite sample that was simulated, or across one of its layers. Whether and where the real crystal orders would depend on its anisotropy and on quantum fluctuations, which are left out.", "The remaining notes are on the crystal's structure and ground state.", "Only some starts reach its moments, and DFT often gives such a metal moments that the real one lacks, so this one's may not be real."]}, "run_times": {"this_property": ["r²SCAN single point (6 atoms, 128 k-points, spin-polarised, light settings): 12 s on 4 vCPUs (Intel Xeon).", "r²SCAN single point with exchange couplings (6 atoms, 864 k-points, spin-polarised): 16 min on 16 vCPUs (Intel Xeon).", "UppASD, classical Heisenberg Monte Carlo temperature scan with the model's ground state (2 spins and 166 couplings per cell, supercells of some thousands of spins): 36 s on 16 vCPUs (Intel Xeon).", "Together these used 4.5 vCPU-hours."]}}